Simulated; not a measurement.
{"formula": "K3AlO3", "space_group": "C2/m", "property": "band gap", "method": {"name": "HSE06, without phonons or spin–orbit coupling, but for the values that name the coupling", "program": "dft"}, "notes": ["Coordinates of k are in the reciprocal axes of the conventional cell."], "caution": "The crystal's structure or ground state is in some doubt; see the notes after the results.", "values": {"band_gap_eV": 4.6, "gap_type": "indirect, but nearly direct", "valence_top_at": "zone-boundary point k = (0, 1, 0.5)", "conduction_bottom_at": "Γ", "least_direct_gap_eV": 4.62, "least_direct_gap_at": "Γ", "band_gap_with_spin_orbit_eV": 4.6}, "structure": {"cell": {"a": 6.977, "b": 10.969, "c": 6.433, "beta": 102.7}, "sites": [["K", "4g", 0, 0.1952, 0], ["K", "4h", 0, 0.2659, 0.5], ["K", "4i", 0.3718, 0, 0.1472], ["Al", "4i", 0.1623, 0, 0.6455], ["O", "4i", 0.0993, 0, 0.3541], ["O", "8j", 0.2171, 0.3687, 0.2378]], "relaxed_in": "r²SCAN", "starting_structure": "a calculated one from the Materials Project"}, "ground_state": {"method": "r²SCAN", "program": "dft", "energy_above_hull_meV_per_atom": 0, "band_gap_eV": 3.65, "magnetic_order": "none"}, "notes_on_the_results": {"notes": ["Spin–orbit coupling doesn't change the gap in r²SCAN on this structure, and so is taken not to change HSE06's.", "The remaining notes are on the crystal's structure and ground state.", "Learned potentials relaxed some other structures of this formula and put them higher, and DFT didn't calculate them, so one may still be lower."], "on_the_method": {"known_error": "In our tests on crystals other than halides to which it gave 4 to 6 eV, HSE06 missed 14 measured band gaps by 0.4 eV on average, nearly always too narrow, and 28 edges of absorption by as much, either way."}}, "run_times": {"this_property": ["HSE06 single point with band energies (14 atoms, 3×3×3 k-mesh, bands at 5 k-points): 12 s on 16 vCPUs (AMD EPYC).", "r²SCAN+SOC single point with band energies (14 atoms, 48 k-points, with a search for the band edges over many further k-points): 13 s on 16 vCPUs (AMD EPYC).", "Together these used 6.7 vCPU-minutes.", "Of these, the runs added for a study of the band edges with spin–orbit coupling (methods run: r²SCAN+SOC) used 3.5 vCPU-minutes.", "A calculation may also rest on runs that weren't added for it."]}}